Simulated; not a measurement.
{"formula": "CaNiRhP2", "space_group": "I4/mmm", "property": "electric field gradients and quadrupole couplings", "method": {"name": "r²SCAN", "program": "our DFT code", "known_error": "In our tests on 74 crystals, 83 quadrupole couplings of various elements lay typically 10% from the measured ones, and within 25% four times in five, though small ones can be far off."}, "notes": ["The gradients are for atoms at rest. Vzz is the tensor's principal value of largest size. A coupling is the size of eQVzz/h, for the isotope's tabulated quadrupole moment Q (Stone, IAEA, INDC(NDS)-0833, 2021). A site's number counts its element's sites in the structure's order.", "The gradient at Ni is less sure than the known error says. In our repeats of gradients over 0.3 × 10²¹ V/m² that passed our other checks, our DFT code's and VASP's sizes differed by over a quarter at 17 of 48 sites of Ni and 12 of 44 of Ir, against 4% of all others."], "caution": "Some of these results are doubtful; see the notes after them.", "values": {"sites": {"Ca": {"Vzz_1e21_V_per_m2": -0.63, "asymmetry": 0.0, "Vzz_axis": "along c (towards a neighbouring Ni)", "isotope": "43Ca", "quadrupole_coupling_size_MHz": 0.618, "highest_NQR_line_MHz": 0.133}, "Ni": {"Vzz_1e21_V_per_m2": -1.76, "asymmetry": 0.0, "isotope": "61Ni", "quadrupole_coupling_size_MHz": 6.89, "highest_NQR_line_MHz": 3.45}, "Rh": {"Vzz_1e21_V_per_m2": 2.97, "asymmetry": 0.65}, "P1": {"Vzz_1e21_V_per_m2": -5.65, "asymmetry": 0.0}, "P2": {"Vzz_1e21_V_per_m2": -0.37, "asymmetry": 0.0}}}, "structure": {"cell": {"a": 4.009, "c": 18.704}, "sites": [["Ca", "4e", 0, 0, 0.1273], ["Ni", "4e", 0, 0, 0.3055], ["Rh", "4c", 0, 0.5, 0], ["P", "4d", 0, 0.5, 0.25], ["P", "4e", 0, 0, 0.4257]], "relaxed_in": "r²SCAN", "starting_structure": "a calculated one, made by putting other elements into a structure from the Materials Project or the Crystallography Open Database and relaxing it with the learned potential PET-OMat"}, "ground_state": {"method": "r²SCAN", "program": "our DFT code", "energy_above_hull_meV_per_atom": 49, "magnetic_order": "none"}, "notes_on_the_results": {"notes": ["At Ni, Rh, P1 and P2, a coarser mesh of k-points may change the gradient by up to a quarter, or by 0.04 × 10²¹ V/m² where it is small."]}, "run_times": {"this_property": ["Our DFT code, r²SCAN single point with electric field gradients, 2 runs (10 atoms): 11 s (1,600 k-points) and 19 s (2,700 k-points) on 16 vCPUs."]}}